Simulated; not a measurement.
{"formula": "AgBiSnS3", "space_group": "P2_1/m", "property": "band gap under pressure", "method": {"name": "r²SCAN+rVV10, from cells of slightly less and more volume with the shape and atoms relaxed, at 0 K", "program": "dft", "known_error": "In our tests of r²SCAN on nine mostly stiff crystals without moments, the gap's dE/d ln V was on average 1.0 eV from the measured one and its dE/dP 7 meV per GPa, though a soft crystal's error per GPa can be many times that."}, "notes": ["The slopes leave out spin–orbit coupling, which can change them.", "The remaining notes are on the crystal's structure and ground state.", "r²SCAN+rVV10 puts Cu's and Ag's filled d levels too high, so such a compound's gap is typically 0.6 to 1.1 eV too narrow, and can close.", "With spin–orbit coupling a gap in r²SCAN+rVV10 is usually too narrow, so it needn't be nearer the real one than the gap without."], "caution": "Some of these results are doubtful; see the notes after them.", "values": {"gap_slope_with_pressure_meV_per_GPa": 41.1, "gap_slope_with_log_volume_eV": -0.83, "least_direct_gap_slope_with_log_volume_eV": null, "hydrostatic_bulk_modulus_GPa": 20.2}, "structure": {"cell": {"a": 8.825, "b": 3.921, "c": 8.514, "beta": 98.43}, "sites": [["Ag", "2e", 0.1026, 0.25, 0.0695], ["Bi", "2e", 0.6408, 0.25, 0.6802], ["Sn", "2e", 0.7696, 0.25, 0.2168], ["S", "2e", 0.336, 0.25, 0.581], ["S", "2e", 0.3904, 0.25, 0.1118], ["S", "2e", 0.9998, 0.25, 0.7562]], "relaxed_in": "r²SCAN+rVV10", "starting_structure": "a calculated one from the Alexandria database"}, "ground_state": {"method": "r²SCAN+rVV10", "program": "dft", "energy_above_hull_meV_per_atom": 111, "band_gap_eV": 1.17, "band_gap_with_spin_orbit_eV": 0.93, "magnetic_order": "none"}, "notes_on_the_results": {"notes": ["With 2% less and more volume (steps of 0.02 in ln V), and the shape and atoms relaxed, the pressure changes by +0.46 and −0.35 GPa, which is a bulk modulus of 20.2 GPa. Each 1% of volume changes a by −0.27%, b by −0.12% and c by 1.25%, and the angles too.", "The r²SCAN+rVV10 gap changes by +15 meV when squeezed and by −18 meV when stretched, so dE/d ln V is −0.83 eV and dE/dP is 41.1 meV per GPa.", "The least direct gap changes by −13 meV when squeezed and by +31 meV when stretched. Those make no single slope. The squeezed side alone gives a dE/d ln V of 0.63 eV and the stretched side 1.57, and neither counts as a result.", "Its elastic constants give a hydrostatic bulk modulus of 17.1 GPa instead, so the modulus and any slopes are rough.", "A slope of under 1 eV in the volume is within the method's error, so even its sign is unsure."]}, "run_times": {"this_property": ["r²SCAN+rVV10 relaxation in a fixed cell, 9 runs (12 atoms, 150 k-points): from 19 s (4 steps) to 32 s (7 steps) on 16 vCPUs (AMD EPYC), summing to 4.0 min.", "r²SCAN+rVV10 single point with band energies, 3 runs (12 atoms, 36 k-points): from 8 s (bands at 48 k-points) to 10 s (bands at 49 k-points) on 16 vCPUs (AMD EPYC), summing to 27 s.", "Together these used 71 vCPU-minutes."]}}